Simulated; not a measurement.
{"molecule": "SiF(NH3)", "what": "The cross section and rate for the ionisation of amminefluorosilicon by electrons, with its polarisability, in the gas", "formula": "H3FNSi", "ligands": {"NH3": "ammine"}, "about": "Each species is calculated as one molecule in vacuum, in its lowest form found. Molecules are chosen to fill series, and some have never been made.", "series": ["The ions of MF(NH3), in the gas", "The ions of SiFₙ(NH3), in the gas"], "method": {"structure": "The lowest form found of the neutral, a doublet, from starts that the learned potential OrbMol-v2 proposed. It was relaxed in ωB97X-D3(BJ), in PySCF.", "cross_section": "The binary-encounter-Bethe (BEB) model of Kim and Rudd (Phys. Rev. A 50, 3954), a formula with no fitted constant, on the binding and kinetic energies of Hartree–Fock orbitals from PySCF 2.15.1. Those are in def2-TZVP. The level with the largest share (97%) of the orbital that ωB97X-D3(BJ)'s ion lacks is moved to ωB97M-V's vertical ionisation energy, as is any that lies above that, and the others keep Hartree–Fock's energies, which are often too deep. The rates depend strongly on those levels, so they're rougher than the peak. It's the total over all the ions that a collision gives, but leaves out excitation followed by autoionisation. Orbitals of like energies are listed together. Atoms beyond Ne have that basis uncontracted, and SBKJC core potentials, after Huo and Kim (Chem. Phys. Lett. 319, 576). Ionisation from those cores is left out.", "on_G₀W₀'s_levels": "The same sum, on ωB97X-D3(BJ)'s orbitals in that basis, with their binding energies from PySCF's G₀W₀ (density-fitted, by analytic continuation), and with no level moved. Each estimates a band of the photoelectron spectrum, without spin–orbit coupling, though beyond about 20 eV a real band often breaks up into satellites. Levels that DFT puts deeper than 40 eV only keep DFT's energies, and are marked so. A level's make-up is Löwdin's, in the free atoms' orbitals. Each spin has levels of its own, which only roughly stand for the ion's multiplets.", "dipole_and_polarisability": "ωB97M-V without its VV10 term, in PySCF, with all electrons in x2c-TZVPPall and diffuse functions. The polarisability is the electronic part alone, from the dipole in small static fields."}, "checks_against_measurements": ["On 13 measured peak cross sections of main-group molecules (etchants, CO2 and halides of Si, Ga, Ge and Sn), BEB on Hartree–Fock's levels is off by a mean of 1.54 Å² (20.6%), and it misses the limits that were set beforehand (20% in values, 50% in their differences, and 85% of those with the right sign). Its mean signed error is -9.8%, and its largest is 3.71 Å². Its differences between related molecules are 38% off, and 10 of the 11 that are clearly not zero have the right sign. On those 13, BEB on G₀W₀'s levels is off by 22.7%, and misses the limits too. On 7 more (alcohols, oxides of nitrogen and C2H2), which are too few to judge, the two are off by 12.5% and 20.6%, or 16.1% and 19.5% with a rough value for SiMe4.", "The rates, and the cross sections away from the peak, aren't checked.", "On 240 measured photoelectron bands up to 20 eV, of 50 small closed-shell molecules with no metal (matched in order), G₀W₀ is off by a mean of 0.24 eV (1.6%) and at most 1.0 eV, which passes the limit of 3% that was set beforehand. On 58 measured first bands of closed shells, many with heavy atoms, G₀W₀ is off by a mean of 0.15 eV (1.3%) and at most 0.5 eV, which passes the limit of 3% that was set beforehand. Radicals' aren't checked.", "On 16 measured polarisabilities (of hydrides, halides, three metallocenes and OsO4), ωB97M-V is off by a mean of 0.31 Å³ (3.6%), which passes the limit of 6% that was set beforehand, as do its trends. It had no case like this one, so this counts as unchecked."], "vertical_ionisation_energy_eV": {"ωB97M-V": 5.88, "PBE0-D3(BJ)": 6.2, "r²SCAN-D4": 6.24, "B2GP-PLYP-D3(BJ)": 6.04, "CCSD(T)": 6.06}, "Hartree–Fock_orbitals_[binding_eV,kinetic_eV,electrons]": [[6.5, 16.1, 1, "moved to the ionisation energy"], [9.3, 19.4, 1], [10.6, 25.4, 1], [15.6, 60.6, 2], [16.3, 79.4, 1], [17.0, 68.0, 2], [17.0, 80.1, 1], [19.0, 60.7, 1], [19.5, 51.4, 1], [19.7, 37.0, 3], [19.9, 40.8, 1], [33.8, 49.4, 2], [41.6, 102.7, 2], [425.6, 601.8, 2], [713.9, 1013.4, 2]], "BEB_cross_section_Å²": {"8 eV": 0.755, "10 eV": 1.42, "12 eV": 2.15, "15 eV": 3.05, "20 eV": 4.29, "30 eV": 6.3, "50 eV": 7.73, "70 eV": 7.93, "100 eV": 7.6, "200 eV": 5.98, "500 eV": 3.53, "1000 eV": 2.15}, "its_peak": {"eV": 66, "Å²": 7.94}, "BEB_rate_coefficient_for_Maxwellian_electrons_m³_per_s": {"kT = 2 eV": {"value": 1.7e-15, "with_the_methods'_highest_and_lowest_ionisation_energies": [1.3e-15, 1.7e-15]}, "kT = 3 eV": {"value": 6.5e-15, "with_the_methods'_highest_and_lowest_ionisation_energies": [5.5e-15, 6.5e-15]}, "kT = 5 eV": {"value": 2.3e-14, "with_the_methods'_highest_and_lowest_ionisation_energies": [2e-14, 2.3e-14]}, "kT = 10 eV": {"value": 7.6e-14, "with_the_methods'_highest_and_lowest_ionisation_energies": [7.1e-14, 7.6e-14]}}, "on_G₀W₀'s_levels": {"G₀W₀_levels_[binding_eV,kinetic_eV,electrons,make-up]": [[6.1, 18.0, 1, "91% Si 3p"], [9.3, 25.1, 1, "56% Si 3s, 22% Si 3p"], [10.2, 29.3, 1, "52% Si 3s"], [13.9, 74.5, 2, "76% F 2p"], [14.2, 78.8, 1, "94% F 2p"], [14.7, 79.1, 1, "93% F 2p"], [15.2, 62.2, 2, "56% F 2p, 32% N 2p"], [17.3, 49.0, 2, "44% F 2p, 25% Si 3s"], [18.8, 37.3, 4, "66% N 2p, 30% H 1s"], [29.9, 50.3, 2, "61% N 2s, 33% H 1s"], [35.7, 102.9, 2, "88% F 2s"], [394.2, 601.4, 2, "100% N 1s", "DFT's"], [672.3, 1012.9, 2, "100% F 1s", "DFT's"]], "BEB_cross_section_Å²": {"8 eV": 0.574, "10 eV": 1.16, "12 eV": 1.87, "15 eV": 2.77, "20 eV": 4.29, "30 eV": 6.5, "50 eV": 8.17, "70 eV": 8.45, "100 eV": 8.13, "200 eV": 6.43, "500 eV": 3.81, "1000 eV": 2.32}, "its_peak": {"eV": 68, "Å²": 8.45}, "BEB_rate_coefficient_for_Maxwellian_electrons_m³_per_s": {"kT = 2 eV": 1.4e-15, "kT = 3 eV": 5.6e-15, "kT = 5 eV": 2.1e-14, "kT = 10 eV": 7.6e-14}, "agreement": "Its first level, at 6.13 eV, is 4% above ωB97M-V's vertical ionisation energy. Its peak is 6% above that on Hartree–Fock's levels, and its rate at kT = 3 eV is 14% below theirs."}, "in_ωB97M-V": {"dipole_moment_D": 5.18, "mean_polarisability_Å³": 8.59}, "atoms_in_ωB97X-D3(BJ)_Å": "Si 0.000 0.000 0.000; F -1.508 0.615 0.328; N -0.157 0.921 -1.872; H -0.963 0.546 -2.364; H 0.671 0.778 -2.442; H -0.299 1.919 -1.745", "run_times": ["ωB97X-D3(BJ) relaxations of a neutral species, with its vibrations, and its single points in four functionals and with spin–orbit coupling, and its ions at that structure, its Hartree–Fock orbitals and its dipole in small fields, in PySCF (6 atoms): 177 s on 4 vCPUs (AMD EPYC).", "ωB97X-D3(BJ) single points of a neutral and its cation, with the neutral's Hartree–Fock orbitals and G0W0 levels, in PySCF (6 atoms): 24 s on 4 vCPUs (AMD EPYC)."]}